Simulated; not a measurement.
{"formula": "LaGeS3", "space_group": "P2_1/c", "property": "spin–orbit splittings at the band edges", "method": {"name": "r²SCAN with spin–orbit coupling", "program": "dft", "known_error": "In our tests on 11 semiconductors with no atom heavier than tellurium, r²SCAN's split-off energies were typically 5% under the measured ones (in Carrier and Wei, arXiv:cond-mat/0403409), while its gaps are usually too narrow, and its spin splittings have had only one test against measurement (Sakano et al., arXiv:1205.3005)."}, "notes": ["The bands, and so the gap, were made self-consistent with spin–orbit coupling, with no atom moved.", "The crystal has an inversion, which with time reversal keeps every level twofold, so no band's spins are split.", "Coordinates of k are in the reciprocal axes of the conventional cell.", "The remaining notes are on the crystal's structure and ground state.", "The gap in r²SCAN is typically 20 to 30% too narrow, by our tests."], "structure": {"cell": {"a": 6.782, "b": 7.669, "c": 11.247, "beta": 124.44}, "sites": [["La", "4e", 0.2139, 0.1254, 0.2528], ["Ge", "4e", 0.1502, 0.604, 0.0711], ["S", "4e", 0.0697, 0.1801, 0.9298], ["S", "4e", 0.2921, 0.6878, 0.9452], ["S", "4e", 0.4193, 0.0198, 0.777]], "relaxed_in": "r²SCAN", "starting_structure": "a calculated one from the Alexandria database"}, "values": {"r²SCAN_gap_without_the_coupling_eV": 2.31, "r²SCAN_gap_with_the_coupling_eV": 2.31, "valence_top_at": "Γ", "conduction_bottom_at": "zone-boundary point k = (0.5, 0, 0)", "valence_spin_splitting_meV": 0, "valence_spin_splitting_coefficient_α_eV_Å": 0, "conduction_spin_splitting_meV": 0, "conduction_spin_splitting_coefficient_α_eV_Å": 0}, "ground_state": {"method": "r²SCAN", "program": "dft", "energy_above_hull_meV_per_atom": 21, "magnetic_order": "none"}, "notes_on_the_results": {"notes": ["Without the coupling, neither edge is a threefold level that lies clear of the other bands, so no split-off energy is given."]}, "run_times": {"this_property": ["r²SCAN+SOC single point with band energies (20 atoms, 24 k-points, with a search for the band edges over many further k-points): 31 s on 16 vCPUs (AMD EPYC)."]}}